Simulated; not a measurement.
{"formula": "V2Pd3Pt4", "space_group": "C2/m", "property": "orbital make-up of the electronic states", "method": {"name": "r²SCAN, with Löwdin's projections of the states", "program": "our DFT code", "known_error": "In our tests on 61 crystals, our DFT code and VASP agreed within 0.05 eV on a centre and 1 point on a share nine times in ten, but another choice of orbitals often changes a share by 10 to 60% of itself, and typically moves a centre by 0.1 eV, or by 0.3 for an early metal's d and 0.7 for a metal's p."}, "notes": ["Our DFT code projects the states on free atoms' orbitals, made orthogonal by Löwdin's method, and our own script averages over energy, so counts and shares are approximate.", "A shell's centre is the mean energy of the middle 80% of its filled states, over all its element's atoms, and its marks are the means around their 10% and 90% points. Its count includes its share of the bonds, so a formally empty shell has one too.", "Energies are from the Fermi level, and states are counted down to −12 eV, or −17 for V 3d. A shell may have gaps between its marks, so its centre is a mean and needn't be a level. Weight in a distant band can pull a mark far out, and the centre too.", "Densities of states are of both spins, and are converged to about 5%, except beside narrow peaks and in dips. Those at the Fermi level are averaged over about 0.1 eV, so beside a steep edge they take in its tail.", "The rest of the states lies in shells that aren't named, such as most elements' outer s, or in no orbital, as between the atoms. Most metals' empty p shells aren't projected on, so their neighbours' counts and shares take in part of that weight.", "These states are calculated without spin–orbit coupling, which would split Pt 5d.", "The remaining notes are on the crystal's structure and ground state.", "r²SCAN can give a metal moments that are too large, or that the real one lacks, and can choose the wrong order."], "values": {"filled_shells": {"V 3d": {"electrons_per_atom": 3.7, "centre_eV": -2.05, "lower_mark_eV": -5.2, "upper_mark_eV": -0.2}, "Pd 4d": {"electrons_per_atom": 9.2, "centre_eV": -3.19, "lower_mark_eV": -5.5, "upper_mark_eV": -1.0}, "Pt 5d": {"electrons_per_atom": 8.9, "centre_eV": -3.6, "lower_mark_eV": -5.8, "upper_mark_eV": -1.1}}, "states_at_the_fermi_level_per_eV_per_atom": 0.85, "mean_states_per_eV_per_atom_in_ranges_from_the_fermi_level": {"−1.5 to 0 eV": 1.06, "−0.3 to 0 eV": 1.02, "0 to 0.3 eV": 0.77, "0 to 1.5 eV": 0.82}, "shares_at_the_fermi_level_percent": {"V 3d": 37, "Pt 5d": 31, "Pd 4d": 21, "the rest": 12}, "states_at_the_fermi_level_per_eV_per_atom_of_its_element": {"V 3d": 1.42, "Pd 4d": 0.52, "Pt 5d": 0.58}}, "structure": {"cell": {"a": 8.723, "b": 3.878, "c": 8.213, "beta": 108.51}, "sites": [["V", "4i", 0.3318, 0, 0.7759], ["Pd", "2a", 0, 0, 0], ["Pd", "4i", 0.3309, 0, 0.4454], ["Pt", "4i", -0.0006, 0, 0.3285], ["Pt", "4i", 0.3322, 0, 0.109]], "relaxed_in": "r²SCAN", "starting_structure": "a calculated one from the Alexandria database"}, "ground_state": {"method": "r²SCAN", "program": "our DFT code", "energy_above_hull_meV_per_atom": 13, "magnetic_order": "antiferromagnetic"}, "notes_on_the_results": {"notes": ["Within 1.5 eV of the Fermi level the density of states, per eV and atom and averaged over about 0.1 eV, is highest (1.17) at the lower end of that range. Within 1.5 eV of the Fermi level it is lowest (0.70) at +0.35 eV."]}, "run_times": {"this_property": ["Our DFT code, r²SCAN single point with density of states (18 atoms, 200 k-points, 1,350-point k-mesh for the density of states, spin-polarised): 3.8 min on 16 vCPUs (AMD EPYC)."]}}